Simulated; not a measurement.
{"material": "amorphous SiO₂/largely crystalline HfO₂ with an oxide layer of P", "family": "dipole layers between amorphous silica and largely crystalline hafnia", "design": {"dopant": "P", "codopant": null, "share": 50}, "added_cations_1e14_per_cm2": {"P": 7.26}, "method": "Learned potentials made this structure. NEP89 quenched the two films, and PET-MAD relaxed them, and then, with every mass set to 25 u, melted the middle of the stack at 5000 K, held it at 3200 K for 4.5 ps, cooled it to 1400 K in 9 ps and then to 100 K, and relaxed it. r²SCAN at 500 eV (PAW, Γ point, dipole correction) then relaxed it for up to 12 steps, towards 0.12 eV/Å. Atoms tagged 0 stayed where the potentials put them, and those tagged 2 moved as one body. The undoped stacks' and crystalline oxides' values were calculated beforehand in the DFT code, with the same PAW files. A threshold shift is the vacuum step of a blank, which is the same stack with a layer of HfO₂, less this stack's. In trials with P alone, no chain of bonds joined the silica to the hafnia in 3 of 16 cells. The shift of such a cell is that of two separate faces with the oxide between them, and not of a bonded gate stack.", "check_against_measurements": "This method missed its check: for six elements, differences between mean shifts were 0.32 V off, where 0.25 was allowed and predicting no change gives 0.44. That supports a large change's direction, and not its size. The other quantities are unchecked. No measured shift was compared for P.", "limits": "There is no silicon channel, gate metal or fixed charge, and the layer was put at the interface by hand. The potentials have no explicit long-range electrostatics. PET-MAD's energies favour large dipoles more than r²SCAN's do, so it probably exaggerates differences between layers. The slab's free faces can set its gap. The melt's height is fixed by an assumed volume for each oxide, which the added thickness mostly repeats.", "note": "This is one small glass. Its step scatters from glass to glass by 0.6 to 1.2 V, depending on the layer, so only the mean of many is a prediction. A state's shares are as the DFT code divides it among the atoms, and another division would give other shares.", "zero_of_the_shifts": "The blank only adds HfO₂ to HfO₂, which should shift nothing, yet its vacuum step lies 0.26 ± 0.05 V from that of the stack with no layer, for an unknown cause. So the zero of these shifts is unsure by about that much, and those from the blank were mostly more negative than the measured ones.", "threshold_shift_of_all_cells_V": {"mean": -0.386, "standard_error": 0.126, "cells": 123, "mean_from_the_stack_with_no_layer": -0.117}, "r2SCAN": {"vacuum_step_hafnia_less_silica_eV": -0.332, "slab_gap_eV": 4.452, "highest_filled_state_shares": {"Si": 0.0, "O": 0.94, "Hf": 0.05, "P": 0.0}, "lowest_empty_state_shares": {"Si": 0.0, "O": 0.39, "Hf": 0.6, "P": 0.0}, "threshold_shift_V": -1.509, "largest_force_left_eV_per_angstrom": 0.094, "dopants": {"P": {"effective_coordination_number": 3.85, "oxygen_bond_angstrom": 1.537, "share_of_its_oxygens_on_Si": 0.3, "share_of_its_oxygens_on_Hf": 0.5}}, "Si_O_Si_bridges": 43, "oxygens_on_one_Si": 10, "O_O_bonds": 0}, "structure_from_the_learned_potentials": {"cell_angstrom": [10.5, 10.5, 30.0], "elements": "Si O O O O Si Si O O O Si O Si O O Si Si O Si Si O O O O O O O Si O O Si O O O O O O O Si O Si Si O O Si O Si O O O O Si O O O O Si O O O Si O O Si O O Si O O Si Si Si O O O O Hf O O Hf Hf O O O O O Hf O O O O O Hf O O O Hf O O O O O O Hf O O Hf Hf Hf O O O O O Hf O O Hf Hf Hf O O Hf O O Hf O O O O Hf Hf O O Hf O Hf O Hf Hf O Hf Hf O O O O P O O O O P O O P P O O P O O O O O P O P O P O O", "tags": "1111101001001000110101010100110100111100100110101001001000011110010110111121112112111211121211222122111121221212211111122222212121221122221222221111111111111111111111111111", "positions_angstrom": [[9.296, 1.614, 12.159], [5.554, 8.302, 15.506], [5.736, 8.834, 9.759], [0.777, 8.728, 11.229], [0.836, 3.814, 11.992], [1.683, 9.349, 5.725], [9.307, 6.547, 9.429], [3.358, 4.165, 8.321], [4.925, 0.256, 5.483], [8.942, 7.599, 10.604], [9.61, 0.079, 5.91], [5.833, 0.377, 7.95], [4.793, 1.848, 10.737], [0.012, 7.313, 8.602], [5.95, 8.423, 5.153], [5.747, 9.278, 8.219], [7.648, 1.865, 9.743], [4.076, 2.324, 12.143], [7.364, 8.308, 5.997], [8.056, 9.564, 13.202], [2.105, 6.207, 7.568], [10.497, 0.731, 11.584], [8.967, 1.576, 5.731], [8.248, 0.639, 12.887], [4.511, 8.769, 7.274], [5.356, 5.382, 11.806], [7.072, 8.589, 7.581], [4.584, 9.181, 5.68], [7.549, 0.246, 10.058], [6.907, 9.091, 12.148], [1.116, 0.447, 8.03], [5.195, 0.354, 11.192], [8.209, 4.13, 6.422], [3.106, 8.949, 5.002], [0.197, 6.392, 12.139], [5.138, 4.231, 14.081], [6.157, 2.509, 10.095], [9.341, 8.618, 12.996], [8.014, 2.541, 6.654], [8.266, 6.064, 8.322], [10.061, 7.843, 11.795], [0.682, 6.831, 7.197], [0.907, 7.991, 6.118], [4.161, 7.806, 12.179], [6.588, 9.543, 15.899], [1.533, 2.036, 8.015], [1.168, 10.271, 11.076], [8.243, 2.182, 8.225], [1.631, 5.194, 10.047], [2.145, 10.183, 7.037], [6.48, 2.259, 6.246], [6.401, 9.865, 10.832], [10.131, 0.107, 7.467], [10.202, 5.732, 6.541], [7.425, 4.439, 12.907], [7.892, 6.78, 5.828], [8.597, 5.654, 6.772], [3.987, 2.076, 7.055], [8.492, 9.428, 5.59], [9.675, 5.137, 10.164], [3.064, 1.288, 12.92], [3.833, 6.309, 9.79], [2.494, 0.204, 11.876], [5.31, 1.259, 6.687], [0.48, 10.253, 5.031], [3.615, 1.937, 9.637], [3.064, 2.584, 8.253], [1.374, 10.431, 9.502], [3.005, 4.688, 16.699], [2.675, 5.5, 8.888], [4.105, 6.325, 11.37], [0.456, 5.141, 11.15], [1.984, 8.492, 19.244], [7.31, 2.488, 20.113], [1.932, 9.309, 23.184], [7.261, 7.922, 20.815], [7.078, 9.334, 19.329], [10.41, 8.04, 20.592], [8.93, 9.309, 23.183], [3.718, 9.393, 19.719], [1.685, 6.954, 20.767], [3.682, 8.983, 24.997], [3.667, 7.826, 21.067], [0.852, 4.275, 14.546], [0.269, 0.202, 21.313], [1.928, 1.336, 22.983], [1.444, 4.608, 17.766], [0.164, 5.616, 21.404], [2.52, 3.562, 19.49], [5.431, 4.058, 23.183], [7.135, 5.477, 21.319], [8.932, 4.061, 23.186], [5.523, 6.77, 20.784], [0.092, 0.244, 17.493], [3.681, 1.29, 24.937], [0.18, 6.542, 24.947], [3.683, 10.422, 23.466], [3.376, 5.226, 21.321], [7.182, 6.541, 24.942], [1.932, 4.061, 23.181], [2.126, 0.472, 19.571], [7.189, 0.222, 21.381], [3.939, 0.119, 21.354], [5.581, 1.351, 20.892], [0.184, 3.731, 24.996], [8.875, 10.271, 19.561], [5.431, 7.837, 24.573], [0.18, 10.424, 23.467], [4.649, 3.906, 16.079], [7.18, 3.731, 24.998], [10.492, 2.741, 21.483], [0.18, 8.985, 24.996], [8.929, 1.337, 22.986], [5.684, 0.382, 15.645], [7.552, 3.414, 18.313], [5.888, 3.183, 17.41], [8.796, 2.115, 17.436], [8.999, 1.421, 20.895], [8.923, 6.511, 20.842], [8.93, 7.837, 24.573], [8.932, 6.588, 22.989], [3.683, 6.541, 24.945], [5.431, 2.586, 24.572], [5.429, 1.336, 22.986], [0.181, 1.291, 24.939], [1.625, 1.902, 20.936], [7.179, 8.982, 24.997], [7.831, 5.18, 17.214], [5.429, 6.584, 22.989], [9.033, 4.833, 19.258], [8.931, 2.586, 24.572], [1.93, 7.838, 24.576], [5.49, 0.165, 19.291], [5.323, 8.096, 19.22], [0.182, 5.176, 23.474], [5.432, 9.308, 23.181], [3.682, 5.175, 23.471], [7.182, 1.29, 24.943], [0.433, 9.777, 19.434], [7.182, 5.173, 23.471], [1.93, 6.588, 22.992], [1.931, 2.586, 24.569], [7.182, 10.424, 23.469], [3.681, 3.732, 24.996], [1.759, 5.916, 19.148], [0.71, 2.745, 17.172], [8.69, 7.158, 18.664], [3.763, 4.189, 20.227], [5.382, 5.906, 16.221], [3.799, 6.865, 14.563], [3.715, 0.393, 14.127], [9.873, 2.522, 13.401], [8.986, 5.815, 17.997], [2.832, 5.971, 12.419], [1.849, 2.18, 13.547], [10.272, 1.702, 17.758], [0.74, 3.29, 13.485], [1.928, 8.198, 13.601], [10.291, 5.726, 17.215], [3.03, 7.339, 13.234], [3.871, 2.075, 15.866], [7.186, 9.368, 17.338], [4.209, 2.893, 20.953], [4.877, 4.934, 19.496], [6.2, 6.483, 13.897], [5.273, 6.876, 15.107], [10.386, 1.902, 19.309], [6.108, 4.989, 13.164], [7.691, 9.445, 14.75], [4.1, 0.576, 15.664], [3.47, 10.146, 16.614], [8.665, 2.412, 10.897]]}, "structure_after_r2SCAN": {"cell_angstrom": [10.5, 10.5, 30.0], "elements": "Si O O O O Si Si O O O Si O Si O O Si Si O Si Si O O O O O O O Si O O Si O O O O O O O Si O Si Si O O Si O Si O O O O Si O O O O Si O O O Si O O Si O O Si O O Si Si Si O O O O Hf O O Hf Hf O O O O O Hf O O O O O Hf O O O Hf O O O O O O Hf O O Hf Hf Hf O O O O O Hf O O Hf Hf Hf O O Hf O O Hf O O O O Hf Hf O O Hf O Hf O Hf Hf O Hf Hf O O O O P O O O O P O O P P O O P O O O O O P O P O P O O", "tags": "1111101001001000110101010100110100111100100110101001001000011110010110111121112112111211121211222122111121221212211111122222212121221122221222221111111111111111111111111111", "positions_angstrom": [[9.296, 1.66, 12.116], [5.474, 8.656, 15.492], [5.722, 8.854, 9.761], [0.752, 8.785, 11.207], [0.813, 3.81, 11.933], [1.683, 9.349, 5.725], [9.301, 6.558, 9.427], [3.358, 4.165, 8.321], [4.925, 0.256, 5.483], [8.942, 7.613, 10.596], [9.61, 0.079, 5.91], [5.833, 0.377, 7.95], [4.771, 1.871, 10.754], [0.012, 7.313, 8.602], [5.95, 8.423, 5.153], [5.747, 9.278, 8.219], [7.622, 1.896, 9.737], [4.062, 2.361, 12.16], [7.364, 8.308, 5.997], [8.07, 9.592, 13.154], [2.105, 6.207, 7.568], [10.5, 0.819, 11.492], [8.967, 1.576, 5.731], [8.263, 0.657, 12.809], [4.511, 8.769, 7.274], [5.518, 5.763, 11.721], [7.072, 8.589, 7.581], [4.584, 9.181, 5.68], [7.532, 0.278, 10.043], [6.912, 9.112, 12.116], [1.116, 0.447, 8.03], [5.186, 0.381, 11.202], [8.209, 4.13, 6.422], [3.106, 8.949, 5.002], [0.239, 6.419, 12.09], [5.459, 4.565, 13.946], [6.129, 2.53, 10.09], [9.344, 8.632, 12.979], [8.014, 2.541, 6.654], [8.266, 6.064, 8.322], [10.07, 7.861, 11.78], [0.682, 6.831, 7.197], [0.907, 7.991, 6.118], [4.029, 8.01, 12.053], [6.608, 9.84, 15.813], [1.533, 2.036, 8.015], [1.171, 10.32, 11.064], [8.243, 2.182, 8.225], [1.643, 5.19, 10.042], [2.145, 10.183, 7.037], [6.48, 2.259, 6.246], [6.389, 9.897, 10.822], [10.131, 0.107, 7.467], [10.202, 5.732, 6.541], [7.713, 5.096, 12.77], [7.892, 6.78, 5.828], [8.597, 5.654, 6.772], [3.987, 2.076, 7.055], [8.492, 9.428, 5.59], [9.677, 5.14, 10.136], [3.021, 1.36, 12.951], [3.82, 6.363, 9.745], [2.464, 0.254, 11.918], [5.31, 1.259, 6.687], [0.48, 10.253, 5.031], [3.6, 1.948, 9.648], [3.064, 2.584, 8.253], [1.434, 10.434, 9.492], [3.079, 5.032, 16.449], [2.675, 5.5, 8.888], [4.14, 6.504, 11.309], [0.452, 5.152, 11.12], [1.988, 8.972, 18.992], [7.375, 2.955, 19.855], [1.938, 9.823, 22.942], [7.294, 8.407, 20.588], [7.072, 9.882, 19.215], [10.426, 8.523, 20.356], [8.936, 9.823, 22.94], [3.711, 9.93, 19.42], [1.719, 7.448, 20.51], [3.688, 9.496, 24.755], [3.671, 8.353, 20.806], [0.78, 4.412, 14.437], [0.286, 0.696, 21.076], [1.934, 1.85, 22.74], [1.532, 5.031, 17.557], [0.185, 6.11, 21.148], [2.567, 4.031, 19.273], [5.437, 4.571, 22.941], [7.143, 5.97, 21.056], [8.938, 4.574, 22.944], [5.524, 7.291, 20.538], [0.135, 0.676, 17.243], [3.687, 1.804, 24.695], [0.186, 7.056, 24.705], [3.689, 10.935, 23.224], [3.379, 5.738, 21.078], [7.187, 7.054, 24.7], [1.938, 4.574, 22.939], [2.115, 0.953, 19.315], [7.184, 0.707, 21.13], [3.924, 0.67, 21.094], [5.581, 1.875, 20.656], [0.19, 4.245, 24.754], [8.897, 10.759, 19.337], [5.437, 8.35, 24.331], [0.186, 10.937, 23.225], [4.744, 4.254, 15.892], [7.186, 4.245, 24.756], [10.513, 3.237, 21.226], [0.186, 9.498, 24.754], [8.935, 1.851, 22.744], [5.758, 0.695, 15.463], [7.657, 3.823, 18.061], [5.936, 3.586, 17.256], [8.882, 2.56, 17.109], [9.024, 1.911, 20.664], [8.948, 6.982, 20.593], [8.936, 8.351, 24.331], [8.938, 7.102, 22.746], [3.688, 7.054, 24.703], [5.436, 3.099, 24.33], [5.435, 1.85, 22.744], [0.187, 1.804, 24.697], [1.631, 2.369, 20.705], [7.185, 9.496, 24.755], [7.926, 5.582, 16.946], [5.435, 7.098, 22.747], [9.109, 5.212, 18.999], [8.937, 3.099, 24.33], [1.936, 8.352, 24.334], [5.493, 0.712, 19.059], [5.35, 8.632, 19.01], [0.187, 5.689, 23.231], [5.438, 9.821, 22.938], [3.688, 5.688, 23.229], [7.188, 1.803, 24.701], [0.43, 10.242, 19.2], [7.188, 5.686, 23.229], [1.936, 7.102, 22.75], [1.937, 3.099, 24.326], [7.188, 10.937, 23.227], [3.687, 4.245, 24.754], [1.846, 6.392, 18.886], [0.826, 3.149, 16.972], [8.796, 7.542, 18.416], [3.794, 4.739, 19.967], [5.463, 6.24, 16.128], [3.852, 7.13, 14.472], [3.637, 0.494, 14.198], [9.839, 2.569, 13.369], [9.076, 6.203, 17.75], [2.94, 6.039, 12.405], [1.802, 2.256, 13.555], [10.333, 2.135, 17.508], [0.695, 3.359, 13.445], [1.827, 8.199, 13.55], [10.377, 6.106, 16.964], [2.998, 7.453, 13.164], [3.976, 2.414, 15.629], [7.24, 9.786, 17.231], [4.363, 3.493, 20.667], [4.836, 5.541, 19.2], [6.265, 6.93, 13.828], [5.309, 7.226, 15.042], [10.386, 2.35, 19.057], [6.34, 5.457, 13.065], [7.698, 9.532, 14.693], [4.192, 0.905, 15.636], [3.666, 10.62, 16.771], [8.626, 2.472, 10.885]]}, "run_times": ["melt and quench of 2 cells with the learned potential PET-MAD, 64 runs (172 atoms): 2,562 to 6,478 s each on 4 vCPUs (AMD EPYC, Intel Xeon).", "r²SCAN relaxation, 127 runs (172 atoms): 106 to 929 s each on 16 vCPUs (AMD EPYC, Intel Xeon).", "HSE06 single point, 4 runs (172 atoms): 365 to 768 s each on 16 vCPUs (AMD EPYC, Intel Xeon)."]}